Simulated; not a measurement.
{"molecule": "SnMeCl3", "what": "The cross section and rate for the ionisation of trichloro(methyl)tin by electrons, with its polarisability, in the gas", "formula": "CH3Cl3Sn", "ligands": {"Me": "methyl"}, "about": "Each species is calculated as one molecule in vacuum, in its lowest form found. Molecules are chosen to fill series, and some have never been made.", "series": ["The ions of MMeCl3, in the gas", "The ions of SnCl3X, in the gas", "The ions of SnMeX3, in the gas", "The ions of SnMe₄₋ₙClₙ, in the gas", "The ions of SnMeClₙ, in the gas"], "method": {"structure": "The lowest form found of the neutral, a singlet, from starts that the learned potential OrbMol-v2 proposed. It was relaxed in ωB97X-D3(BJ), in PySCF.", "cross_section": "The binary-encounter-Bethe (BEB) model of Kim and Rudd (Phys. Rev. A 50, 3954), a formula with no fitted constant, on the binding and kinetic energies of Hartree–Fock orbitals from PySCF 2.15.1. Those are in def2-TZVP. The level with the largest share (94%) of the orbital that ωB97X-D3(BJ)'s ion lacks is moved to ωB97M-V's vertical ionisation energy, as is any that lies above that, and the others keep Hartree–Fock's energies, which are often too deep. The rates depend strongly on those levels, so they're rougher than the peak. It's the total over all the ions that a collision gives, but leaves out excitation followed by autoionisation. Orbitals of like energies are listed together. Atoms beyond Ne have that basis uncontracted, and SBKJC core potentials, after Huo and Kim (Chem. Phys. Lett. 319, 576). Ionisation from those cores is left out.", "on_G₀W₀'s_levels": "The same sum, on ωB97X-D3(BJ)'s orbitals in that basis, with their binding energies from PySCF's G₀W₀ (density-fitted, by analytic continuation), and with no level moved. Each estimates a band of the photoelectron spectrum, without spin–orbit coupling, though beyond about 20 eV a real band often breaks up into satellites. Levels that DFT puts deeper than 40 eV only keep DFT's energies, and are marked so. A level's make-up is Löwdin's, in the free atoms' orbitals.", "dipole_and_polarisability": "ωB97M-V without its VV10 term, in PySCF, with all electrons in x2c-TZVPPall and diffuse functions. The polarisability is the electronic part alone, from the dipole in small static fields."}, "checks_against_measurements": ["On 13 measured peak cross sections of main-group molecules (etchants, CO2 and halides of Si, Ga, Ge and Sn), BEB on Hartree–Fock's levels is off by a mean of 1.54 Å² (20.6%), and it misses the limits that were set beforehand (20% in values, 50% in their differences, and 85% of those with the right sign). Its mean signed error is -9.8%, and its largest is 3.71 Å². Its differences between related molecules are 38% off, and 10 of the 11 that are clearly not zero have the right sign. On those 13, BEB on G₀W₀'s levels is off by 22.7%, and misses the limits too. On 7 more (alcohols, oxides of nitrogen and C2H2), which are too few to judge, the two are off by 12.5% and 20.6%, or 16.1% and 19.5% with a rough value for SiMe4.", "The rates, and the cross sections away from the peak, aren't checked.", "On 240 measured photoelectron bands up to 20 eV, of 50 small closed-shell molecules with no metal (matched in order), G₀W₀ is off by a mean of 0.24 eV (1.6%) and at most 1.0 eV, which passes the limit of 3% that was set beforehand. On 58 measured first bands of closed shells, many with heavy atoms, G₀W₀ is off by a mean of 0.15 eV (1.3%) and at most 0.5 eV, which passes the limit of 3% that was set beforehand. Radicals' aren't checked.", "On 16 measured polarisabilities (of hydrides, halides, three metallocenes and OsO4), ωB97M-V is off by a mean of 0.31 Å³ (3.6%), which passes the limit of 6% that was set beforehand, as do its trends. It had no case like this one, so this counts as unchecked."], "vertical_ionisation_energy_eV": {"ωB97M-V": 11.25, "PBE0-D3(BJ)": 10.86, "r²SCAN-D4": 10.59, "B2GP-PLYP-D3(BJ)": 11.16, "CCSD(T)": 11.31}, "Hartree–Fock_orbitals_[binding_eV,kinetic_eV,electrons]": [[12.1, 25.3, 2, "moved to the ionisation energy"], [12.7, 23.8, 6], [13.1, 22.4, 4], [14.3, 20.9, 6], [16.5, 25.3, 4], [18.1, 16.7, 2], [26.6, 32.1, 2], [29.4, 14.6, 4], [30.1, 13.1, 2], [306.6, 435.9, 2]], "BEB_cross_section_Å²": {"12 eV": 0.0835, "15 eV": 1.5, "20 eV": 5.24, "30 eV": 10.3, "50 eV": 14.3, "70 eV": 15.0, "100 eV": 14.4, "200 eV": 11.1, "500 eV": 6.34, "1000 eV": 3.8}, "its_peak": {"eV": 70, "Å²": 15.0}, "BEB_rate_coefficient_for_Maxwellian_electrons_m³_per_s": {"kT = 2 eV": {"value": 2e-16, "with_the_methods'_highest_and_lowest_ionisation_energies": [2e-16, 2.3e-16]}, "kT = 3 eV": {"value": 2.2e-15, "with_the_methods'_highest_and_lowest_ionisation_energies": [2.2e-15, 2.4e-15]}, "kT = 5 eV": {"value": 1.7e-14, "with_the_methods'_highest_and_lowest_ionisation_energies": [1.7e-14, 1.8e-14]}, "kT = 10 eV": {"value": 1e-13, "with_the_methods'_highest_and_lowest_ionisation_energies": [1e-13, 1e-13]}}, "on_G₀W₀'s_levels": {"G₀W₀_levels_[binding_eV,kinetic_eV,electrons,make-up]": [[11.5, 25.9, 2, "63% Cl 3p, 30% C 2p"], [11.9, 24.0, 6, "99% Cl 3p"], [12.3, 22.5, 4, "99% Cl 3p"], [13.3, 20.5, 2, "54% Cl 3p, 23% C 2p"], [13.6, 21.7, 4, "79% Cl 3p"], [15.5, 25.4, 4, "56% C 2p, 33% H 1s"], [17.0, 16.9, 2, "43% Cl 3p, 29% Sn 5s"], [23.5, 32.7, 2, "51% C 2s, 36% H 1s"], [24.8, 14.7, 4, "89% Cl 3s"], [25.7, 12.9, 2, "79% Cl 3s"], [280.6, 435.5, 2, "99% C 1s", "DFT's"]], "BEB_cross_section_Å²": {"12 eV": 0.0699, "15 eV": 2.17, "20 eV": 6.39, "30 eV": 12.0, "50 eV": 16.1, "70 eV": 16.7, "100 eV": 15.9, "200 eV": 12.1, "500 eV": 6.87, "1000 eV": 4.1}, "its_peak": {"eV": 67, "Å²": 16.7}, "BEB_rate_coefficient_for_Maxwellian_electrons_m³_per_s": {"kT = 2 eV": 2.7e-16, "kT = 3 eV": 2.8e-15, "kT = 5 eV": 2.1e-14, "kT = 10 eV": 1.2e-13}, "agreement": "Its first level, at 11.53 eV, is 2% above ωB97M-V's vertical ionisation energy without its spin–orbit shift. Its peak is 12% above that on Hartree–Fock's levels, and its rate at kT = 3 eV is 30% above theirs."}, "in_ωB97M-V": {"dipole_moment_D": 3.22, "mean_polarisability_Å³": 13.8}, "atoms_in_ωB97X-D3(BJ)_Å": "Sn 0.000 0.000 0.000; C 0.171 -1.444 -1.518; H 0.138 -2.435 -1.067; H -0.659 -1.321 -2.214; H 1.118 -1.298 -2.035; Cl 0.032 2.138 -0.839; Cl 1.716 -0.141 1.521; Cl -1.956 -0.219 1.185", "run_times": ["ωB97X-D3(BJ) relaxations of a neutral species, with its vibrations, and its single points in four functionals and with spin–orbit coupling, and its ions at that structure, its Hartree–Fock orbitals and its dipole in small fields, in PySCF (8 atoms): 430 s on 8 vCPUs (AMD EPYC).", "ωB97X-D3(BJ) single points of a neutral and its cation, with the neutral's Hartree–Fock orbitals and G0W0 levels, in PySCF (8 atoms): 113 s on 4 vCPUs (AMD EPYC)."]}